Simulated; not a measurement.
{"formula": "Ti4CO", "space_group": "I4_1md", "property": "surface energy and work function", "of": {"face": "(1 0 1)", "terminations": ["O, with Ti at 0.93 Å and Ti2O at 1.13 Å beneath it as cut", "Ti, with Ti2C at 0.23 Å, Ti at 0.45 Å and C at 1.40 Å beneath it as cut"]}, "method": {"name": "r²SCAN on a slab", "program": "dft", "known_error": "In our r²SCAN tests, work functions were 0.2 eV too low on average and up to 0.7 (37 faces of 16 crystals), and five elements' mean surface energies within 21% of measurement; compounds' are untested."}, "notes": ["The surface stress is rough: in our test on one face of a metal, it went from 0.8 to 1.9 N/m with the mesh and the thickness.", "The cut breaks 39.7 Ti–Ti (2.86 to 3.09 Å), 12.2 Ti–O (2.08 to 2.10 Å) and 3.1 Ti–C (2.12 Å) bonds per nm², for the two new faces together.", "The slab's two sides differ, so its energy and stress are their means, and any pair of numbers is in the order of the terminations.", "The slab is bare and stoichiometric. A learned potential (PET-OMat) chose its cut and starting positions, from which r²SCAN relaxed it, with its middle held. A reconstruction may have been missed, and no other thickness was tried."], "structure": {"cell": {"a": 7.035, "c": 6.112}, "sites": [["Ti", "8b", 0, 0.203, 0], ["Ti", "8b", 0, 0.2043, 0.4949], ["C", "4a", 0, 0, 0.7427], ["O", "4a", 0, 0, 0.2525]], "relaxed_in": "r²SCAN", "starting_structure": "a calculated one from the Open Quantum Materials Database", "slab": {"atoms": 36, "thickness_A": 13.8, "surface_cell": {"a": 5.84, "b": 5.84, "gamma": 105.9}}}, "values": {"mean_surface_energy_J_per_m2": 2.15, "work_function_eV": [3.52, 4.34], "mean_tensile_surface_stress_averaged_over_directions_N_per_m": 1.0, "outer_atoms_move_out_from_slab_middle_A": [{"O": -0.25}, {"Ti": -0.07}]}, "ground_state": {"method": "r²SCAN", "program": "dft", "energy_above_hull_meV_per_atom": 5, "magnetic_order": "none"}, "notes_on_the_results": {"notes": ["Another cut of this face gives 2.12 J/m², as the mean of its two sides."]}, "run_times": {"this_property": ["The learned potential PET-OMat, first guess at the structure, which DFT may not use (12 atoms): 9 s on 4 vCPUs (AMD EPYC).", "The learned potential PET-OMat, screening and relaxations of candidate slabs, 3 runs (at most 112 atoms): from 72 s (1 face) to 4.5 min (13 faces) on 16 vCPUs (AMD EPYC), summing to 6.9 min.", "r²SCAN relaxation in a fixed cell, 4 runs (36 atoms, cell with vacuum): from 53 s (36 k-points, 6 steps) to 71 s (49 k-points, 7 steps) on 16 vCPUs (AMD EPYC), summing to 4.1 min.", "r²SCAN single point, 7 runs: from 35 s (12 atoms, 1,400 k-points) to 95 s (36 atoms, 100 k-points, cell with vacuum) on 16 vCPUs (AMD EPYC), summing to 6.8 min.", "Together these used 4.7 vCPU-hours.", "These runs were for 4 cuts of its faces together."]}}